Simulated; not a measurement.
{"material": "rutile TiO₂ with 2 B for Ti and 1 O vacancy in 8 formula units, in the lowest arrangement found, stress-free", "wanted": "its energy against competing phases", "series": ["rutile TiO₂ with 2 M for Ti and 1 O vacancy in 8 formula units, in the lowest arrangement found, stress-free: M changes", "rutile TiO₂ with n times 2 B for Ti and 1 O vacancy, in the lowest arrangement found, stress-free: the share changes"], "method": "Plane-wave PAW DFT in VASP 6.6.1 (a patched build, r10), at 0 K and without spin, in a neutral periodic cell, Ti₆B₂O₁₅. It has a cutoff of 600 eV, mostly the GW potentials, a correction for Pulay stress, and 16 k-points, moved a quarter of a step off Γ. The learned potential PET-MAD relaxed all 16 distinct arrangements of the added and missing atoms. It then searched for distortions from 190 shaken starts, and PBEsol relaxed its lowest 6 minima and went on from the lowest. The arrangements had two searches, of which the second and longer favoured symmetric ones, and replaced the first only if PBEsol put it 3 meV per formula unit lower. Each functional relaxed the atoms and the lattice itself, and went on downhill wherever a vibration at Γ was unstable, alone or with a strain, whose stiffness was taken from the learned potential. So only distortions with this cell's period were tried. Each other phase has its own search and relaxations, in a cell and on a k-mesh of its own. The α-PbO₂-type and brookite cells had no test of their vibrations in DFT. HSE06's energies are for the r²SCAN+rVV10 structures, as PBEsol's on a fine k-mesh plus the hybrid's change from it on a coarse one.", "definitions": "A formula unit is that of the undoped host, TiO₂, with its share of any added or missing atoms. Energies have no zero-point or thermal part, and no surfaces. A cell's framework is the bonds of the cations on Ti's sites, up to 1.3 times each one's mean length. The cell counts as its phase while it keeps most of the ideal framework's bonds, gains few others, and keeps roughly its shape, so it may be tilted, distorted, or rebuilt around a dopant. Coordinations are Hoppe's effective ones.", "known_errors": ["Against measurements, where the first method is judged by marks that were set beforehand.", "The enthalpy from undoped rutile to anatase, brookite and α-PbO₂-type TiO₂, in r²SCAN+rVV10, PBEsol, the LDA and HSE06: 3 changes are off by 169%, 287%, 240% and 305% of their mean size (mark 50%); the sign is right in 0, 0, 0 and 0 of 3 (mark 100%). That misses.", "Every method here puts undoped anatase, brookite and α-PbO₂-type TiO₂ below rutile, though all three are measured to lie above it.", "In four cases, finer k-meshes moved these energies by up to 1.5 meV per formula unit (6% of that difference), and HSE06's by up to 4 meV (1% of that one).", "A doped cell is one arrangement, and not an average over them. So the arrangement, and the cell's shape, can decide the sign of a change, and of a trend with the share.", "The learned potential slightly favours polar forms. Of the first 135 cells that were searched again from another seed, two ended lower, by 1 and 4 meV per formula unit. "], "doubts": ["Some of these results are doubtful; see the notes after them."], "the anatase phase's energy over the rutile one's, in meV per formula unit": {"r²SCAN+rVV10": -48.3, "PBEsol": -76.8, "LDA": -58.1, "HSE06": -102.1, "methods_agree_on_the_sign": "yes"}, "the α-PbO₂-type phase's energy over the rutile one's, in meV per formula unit": {"r²SCAN+rVV10": -54.2, "PBEsol": -59.2, "LDA": -79.5, "HSE06": -39.7, "methods_agree_on_the_sign": "yes"}, "the brookite phase's energy over the rutile one's, in meV per formula unit": {"r²SCAN+rVV10": -60.2, "PBEsol": -104.5, "LDA": -125.2, "HSE06": -76.9, "methods_agree_on_the_sign": "yes"}, "changes": {"from": "rutile TiO₂, stress-free", "the anatase phase's energy over the rutile one's, in meV per formula unit": {"r²SCAN+rVV10": -44.0, "PBEsol": -14.0, "LDA": -23.5, "HSE06": -10.8, "methods_agree_on_the_sign": "yes"}, "the α-PbO₂-type phase's energy over the rutile one's, in meV per formula unit": {"r²SCAN+rVV10": -27.6, "PBEsol": -36.8, "LDA": -51.0, "HSE06": -33.5, "methods_agree_on_the_sign": "yes"}, "the brookite phase's energy over the rutile one's, in meV per formula unit": {"r²SCAN+rVV10": -44.5, "PBEsol": -63.2, "LDA": -93.8, "HSE06": -36.1, "methods_agree_on_the_sign": "yes"}}, "each_phase_in_r²SCAN+rVV10": {"rutile": {"space_group": "P1", "a_b_c_A": [4.646, 4.576, 2.933], "volume_per_formula_unit_A3": 31.17, "mean_bond_A_and_coordination": {"Ti": [1.917, 5.1], "B": [1.38, 3.0]}, "framework's_bonds": {"ideal": 45, "lost": 4, "new": 0}, "largest_shift_from_an_ideal_site_A": 1.09, "HSE06_gap_eV": 3.95}, "anatase": {"space_group": "P1", "a_b_c_A": [3.71, 3.823, 9.439], "volume_per_formula_unit_A3": 33.43, "mean_bond_A_and_coordination": {"Ti": [1.917, 5.3], "B": [1.368, 2.9]}, "framework's_bonds": {"ideal": 45, "lost": 4, "new": 0}, "largest_shift_from_an_ideal_site_A": 1.2, "HSE06_gap_eV": 3.72}, "α-PbO₂-type": {"space_group": "P1", "a_b_c_A": [4.526, 5.519, 4.853], "volume_per_formula_unit_A3": 30.21, "mean_bond_A_and_coordination": {"Ti": [1.919, 5.2], "B": [1.426, 3.4]}, "framework's_bonds": {"ideal": 45, "lost": 5, "new": 2}, "largest_shift_from_an_ideal_site_A": 1.82, "HSE06_gap_eV": 4.02}, "brookite": {"space_group": "P1", "a_b_c_A": [9.403, 5.193, 5.177], "volume_per_formula_unit_A3": 30.85, "mean_bond_A_and_coordination": {"Ti": [1.926, 5.4], "B": [1.475, 3.9]}, "framework's_bonds": {"ideal": 45, "lost": 4, "new": 2}, "largest_shift_from_an_ideal_site_A": 1.46, "HSE06_gap_eV": 4.22}}, "notes_on_the_results": {"doubts": ["From one start PBEsol relaxed the rutile cell into another structure, 25 meV per formula unit lower.", "From some starts the learned potential relaxed the anatase cell into another structure, which it put about 23 meV per formula unit lower, so that cell is probably only metastable.", "From some starts the learned potential relaxed the α-PbO₂-type cell into another structure, which it put about 40 meV per formula unit lower, so that cell is probably only metastable.", "The α-PbO₂-type cell is partly rebuilt, since its framework has 2 bonds that the ideal phase lacks.", "The brookite cell may be better seen as another phase, since in r²SCAN+rVV10 1 of its Ti's octahedra has twisted into a trigonal prism.", "The brookite cell is partly rebuilt, since its framework has 2 bonds that the ideal phase lacks."]}, "run_times": ["a search with the learned potential PET-MAD, 4 runs (23 atoms): 140 to 195 s each on 16 vCPUs (AMD EPYC).", "a search with the learned potential PET-MAD, 4 runs (23 atoms): 212 to 271 s each on 32 vCPUs (AMD EPYC).", "PBEsol relaxation in VASP, 25 runs (23 atoms): 61 to 1,236 s each on 16 vCPUs (AMD EPYC, Intel Xeon).", "PBEsol forces on displaced atoms in VASP, 15 runs (23 atoms): 648 to 1,356 s each on 16 vCPUs (AMD EPYC, Intel Xeon).", "r²SCAN+rVV10 relaxation in VASP, 4 runs (23 atoms): 262 to 943 s each on 16 vCPUs (AMD EPYC).", "PBEsol permittivity and Born charges by perturbation theory in VASP, 3 runs (23 atoms): 824 to 999 s each on 16 vCPUs (AMD EPYC).", "r²SCAN+rVV10 forces on displaced atoms in VASP, 12 runs (23 atoms): 575 to 1,165 s each on 16 vCPUs (AMD EPYC, Intel Xeon).", "r²SCAN+rVV10 relaxation under constant forces in VASP, 2 runs (23 atoms): 829 to 1,342 s each on 16 vCPUs (AMD EPYC, Intel Xeon).", "r²SCAN+rVV10 levels on a fine mesh in VASP (23 atoms): 325 s on 16 vCPUs (Intel Xeon).", "PBEsol relaxation under constant forces in VASP, 2 runs (23 atoms): 139 to 190 s each on 16 vCPUs (AMD EPYC, Intel Xeon).", "PBEsol levels on a fine mesh in VASP, 5 runs (23 atoms): 144 to 407 s each on 16 vCPUs (AMD EPYC, Intel Xeon).", "LDA relaxation in VASP, 4 runs (23 atoms): 61 to 393 s each on 16 vCPUs (AMD EPYC).", "LDA forces on displaced atoms in VASP, 8 runs (23 atoms): 86 to 875 s each on 16 vCPUs (AMD EPYC, Intel Xeon).", "LDA permittivity and Born charges by perturbation theory in VASP (23 atoms): 500 s on 16 vCPUs (Intel Xeon).", "LDA relaxation under constant forces in VASP, 2 runs (23 atoms): 183 to 190 s each on 16 vCPUs (AMD EPYC).", "LDA levels on a fine mesh in VASP (23 atoms): 273 s on 16 vCPUs (AMD EPYC).", "HSE06 single point in VASP, 4 runs (23 atoms): 457 to 911 s each on 32 vCPUs (AMD EPYC, Intel Xeon).", "dielectric-dependent hybrid single point in VASP (23 atoms): 333 s on 32 vCPUs (Intel Xeon).", "a relaxation with the learned potential PET-MAD, 2 runs (23 atoms): 37 to 39 s each on 8 vCPUs (Intel Xeon)."]}